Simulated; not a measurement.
{"formula": "CaGd2O4", "space_group": "Cmcm", "property": "band gap", "method": {"name": "HSE06, without phonons or spin–orbit coupling", "program": "dft", "known_error": "In our tests on crystals other than halides to which it gave 4 to 6 eV, HSE06 missed 14 measured band gaps by 0.4 eV on average, nearly always too narrow, and 28 edges of absorption by as much, either way."}, "notes": ["HSE06 with spin–orbit coupling isn't set up here for magnets.", "Coordinates of k are in the reciprocal axes of the conventional cell.", "The remaining notes are on the crystal's structure and ground state.", "r²SCAN can choose the wrong magnetic order, or give one to a crystal that really has none."], "caution": "The crystal's structure or ground state is in some doubt; see the notes after the results.", "values": {"band_gap_eV": 4.48, "gap_type": "indirect", "valence_top_at": "Γ", "conduction_bottom_at": "zone-boundary point k = (0, 1, 0)", "least_direct_gap_eV": 4.55, "least_direct_gap_at": "zone-boundary point k = (0, 1, 0)", "band_gap_with_spin_orbit_eV": null}, "structure": {"cell": {"a": 3.344, "b": 11.167, "c": 11.009}, "sites": [["Ca", "4c", 0, 0.1125, 0.25], ["Gd", "8f", 0, 0.368, 0.0753], ["O", "4a", 0, 0, 0], ["O", "4c", 0, 0.4711, 0.25], ["O", "8f", 0, 0.268, 0.6144]], "relaxed_in": "r²SCAN", "starting_structure": "a calculated one from the Materials Project"}, "ground_state": {"method": "r²SCAN", "program": "dft", "energy_above_hull_meV_per_atom": 92, "band_gap_eV": 3.4, "magnetic_order": "antiferromagnetic"}, "notes_on_the_results": {"notes": ["The remaining notes are on the crystal's structure and ground state.", "Another structure of this formula, one from the Materials Project in space group Pnma, lies 17 meV per atom below the crystal.", "In rougher runs, whose k-points may differ, another magnetic order lies only 1.5 meV per Gd above the one that is given, and has a gap in r²SCAN that is about 0.3 eV narrower."]}, "run_times": {"this_property": ["HSE06 single point with band energies (14 atoms, 24 k-points, bands at 4 k-points, spin-polarised): 35 s on 16 vCPUs (AMD EPYC)."]}}